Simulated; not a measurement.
{"formula": "MgTiO3", "space_group": "R3c", "property": "point defect", "of": {"defect": "interstitial Ti"}, "method": {"name": "HSE06 supercell at one k-point, with the atoms held where r²SCAN left them after a search in PBEsol, and corrected for its size", "program": "VASP 6.6.1, with our DFT code for the band gap and the permittivities, and pydefect 0.10.1 for the correction", "known_error": "This sort of defect wasn't checked systematically, but donors' levels deeper than 0.1 eV were 0.3 eV from measured ones on average, and anion vacancies' 0.5 eV."}, "notes": ["Charges from +4 to +2 were calculated, in a supercell of 80 atoms whose images lie 10.1 Å apart. There, at one mean-value k-point, away from Γ, VASP relaxed eight defect structures with PBEsol, and then, with r²SCAN, the best at each charge that the defect held. A relaxation stops, often at its first step in the second functional, once it is predicted to gain under 4 meV more in the first or 8 meV in the second, and that gain is counted. One that runs out of steps may have up to 50 meV left. The size correction (after Kumagai and Oba) uses a static permittivity of 17 to 24 by axis.", "Where Ti has a partly filled d or f shell, its levels are less sure, since its structures and spins are r²SCAN's, and a hybrid too can misplace such a shell.", "Each charge's spin was chosen in PBEsol, at a k-point that splits degenerate levels, so a higher one may be the true one. Only its likeliest places were calculated, so a lower one may have been missed. Only the nearest neighbours are listed, so longer bonds may be left out.", "In such a compound of Ti, HSE06's gap may be too wide as well as too narrow, and the levels' depths err with it.", "The remaining notes are on the crystal's structure and ground state.", "In a wide-gap oxide of Ti, V, Nb, Ta, Mo or W, the gap in r²SCAN is typically 0 to 15% below the measured edge of absorption, by our tests."], "caution": "Some of these results are doubtful; see the notes after them.", "structure": {"cell": {"a": 5.069, "c": 13.74}, "sites": [["Mg", "6a", 0, 0, 0], ["Ti", "6a", 0, 0, 0.2141], ["O", "18b", 0.0426, 0.3465, 0.2735]], "relaxed_in": "r²SCAN", "starting_structure": "a calculated one from the Materials Cloud three-dimensional crystals database, as copied in the data set Massive Atomic Diversity"}, "values": {"host_band_gap_eV": 5.11, "stable_charges": null, "transition_levels": [{"charges": "+4/+3", "above_valence_band_eV": 2.91, "below_conduction_band_eV": 2.2}, {"charges": "+3/+2", "above_valence_band_eV": 3.57, "below_conduction_band_eV": 1.54}, {"charges": "+2/+1", "above_valence_band_eV": null, "below_conduction_band_eV": null}, {"charges": "+1/0", "above_valence_band_eV": null, "below_conduction_band_eV": null}]}, "ground_state": {"method": "r²SCAN", "program": "our DFT code", "energy_above_hull_meV_per_atom": 21, "magnetic_order": "none"}, "notes_on_the_results": {"notes": ["VASP then ran HSE06 on three of the defect's structures and on the perfect cell, with the atoms held. Those are the states that were stable in r²SCAN or might become so, and the hybrid hasn't tested any other charge. The valence-band top is the perfect cell's highest level, moved by r²SCAN's step from its k-point to the true top, and the gap of 5.1 eV is HSE06's by our DFT code.", "As the Fermi level rises through the gap, the defect's charge seems to go from +4 to +3, then +2, then +1, then 0. (+4/+3) lies 2.91 eV above the valence-band top and 2.20 eV below the conduction-band bottom. (+3/+2) lies 3.57 eV above the valence-band top and 1.54 eV below the conduction-band bottom. (+2/+1) isn't settled: at a charge of +1, its electron might trap itself in so polar a crystal, and no distortion that would trap it was calculated. (+1/0) isn't settled: at a charge of +1, its electron might trap itself in so polar a crystal, and no distortion that would trap it was calculated. It isn't known whether the defect can turn negative.", "Counting from the valence-band top, the study from r²SCAN's energies, in the same gap, has (+4/+3) at 2.96 eV; (+3/+2) at 3.57 eV; (+2/+1) not settled; (+1/0) not settled. Not all of that study's levels are settled.", "At a charge of +4, it has 6 O at 1.92 to 1.99 Å. At a charge of +3, with one unpaired electron and 93% of the atoms' spin on two Ti, it has 6 O at 1.95 to 2.03 Å. At a charge of +2, it has 6 O at 1.97 to 2.08 Å and 1 Ti at 2.28 Å.", "The remaining notes are on the crystal's structure and ground state.", "The crystal lies 21 meV per atom above another structure of this formula, a measured one (COD 9003758) in space group R-3."]}, "run_times": {"this_property": ["Our DFT code, r²SCAN single point (10 atoms, 108 k-points): 6 s on 4 vCPUs (AMD EPYC).", "Our DFT code, HSE06 single point with band energies (10 atoms, 4×4×4 k-mesh, bands at 4 k-points): 18 s on 16 vCPUs (AMD EPYC).", "Our DFT code, r²SCAN single point with band energies (10 atoms, 6×6×6 k-mesh, bands at 4 k-points): 10 s on 4 vCPUs (AMD EPYC).", "Our DFT code, r²SCAN DFPT Γ-point phonons, permittivity and Born charges with their ground state (10 atoms, 108 k-points, further k-points of its own for the field's response): 14 s on 16 vCPUs (AMD EPYC).", "pydefect, finite-size charge corrections, 14 runs: 1 to 4 s each on 4 vCPUs (AMD EPYC), summing to 38 s.", "Its runs, timed or not, include those on the perfect crystal, and the semilocal search for the defect's structures."]}}